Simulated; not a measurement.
{"formula": "MgRu2O6", "space_group": "P-31m", "property": "altermagnetism and spin splitting", "method": {"name": "r²SCAN", "program": "dft", "known_error": "Its classing of a given order agreed with a second analysis for all 137 antiferromagnets in our tests, so it is as sure as the calculated order and structure."}, "notes": ["The remaining notes are on the crystal's structure and ground state.", "r²SCAN can choose the wrong magnetic order, or give one to a crystal that really has none."], "caution": "The crystal's structure or ground state is in some doubt; see the notes after the results.", "structure": {"cell": {"a": 5.033, "c": 4.483}, "sites": [["Mg", "1a", 0, 0, 0], ["Ru", "2d", "1/3", "2/3", 0.5], ["O", "6k", 0.3513, 0, 0.2651]], "relaxed_in": "r²SCAN", "starting_structure": "a guess, made by putting other elements into another crystal's structure, and relaxing or resizing it with learned potentials"}, "values": {"is_altermagnet": false, "largest_spin_moment_within_a_sphere_μB": 1.46}, "ground_state": {"method": "r²SCAN", "program": "dft", "energy_above_hull_meV_per_atom": 50, "magnetic_order": "antiferromagnetic"}, "notes_on_the_results": {"notes": ["In the calculated order, spins are opposed in all of the Ru–Ru pairs at 2.91 Å. The real crystal's pattern can be another.", "It isn't an altermagnet, since a translation takes one spin's atoms to the other's, which makes the two spins' bands the same at every k-point. None of the orders that were searched is one.", "The remaining notes are on the crystal's structure and ground state.", "The crystal lies 50 meV per atom above another structure of this formula, one from OQMD in space group P4_2/mnm.", "Without a U, the gap in r²SCAN of a compound with moments on an open d shell can be several times too narrow.", "The ground state leaves out spin–orbit coupling, which is strong on Ru, and can change or remove the moments, and with them the order and any gap."]}}